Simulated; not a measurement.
{"formula": "Na3Hg2F8", "space_group": "C2/m", "property": "electric field gradients and quadrupole couplings", "method": {"name": "r²SCAN", "program": "dft", "known_error": "These runs use the DFT code's usual PAW data, as the ground state did."}, "notes": ["The gradients are for atoms at rest. Vzz is the tensor's principal value of largest size. A coupling is the size of eQVzz/h, for the isotope's tabulated quadrupole moment Q (Stone, IAEA, INDC(NDS)-0833, 2021). A site's number counts its element's sites in the structure's order.", "Spin–orbit coupling is left out, which can move the gradients at and beside Hg. In our tests it moved some heavy elements' by next to nothing, and Bi's in Bi₂Se₃ by over half.", "We haven't compared a gradient at Hg with measurement, so the known error doesn't cover it.", "The gradients are those of the magnetic state, whose order, uneven filling of the orbitals or slight distortion can give a site a gradient or an asymmetry that the structure's symmetry forbids. Where it makes a site's atoms differ, the largest is given. An NQR line leaves out the hyperfine field of that order, which would split it.", "The remaining notes are on the crystal's structure and ground state.", "Without a U, r²SCAN can turn an insulating oxide or halide with moments into a metal.", "r²SCAN can give a metal moments that are too large, or that the real one lacks, and can choose the wrong order."], "caution": "Some of these results are doubtful; see the notes after them.", "structure": {"cell": {"a": 9.714, "b": 7.101, "c": 5.413, "beta": 94.02}, "sites": [["Na", "2a", 0, 0, 0], ["Na", "4h", 0, 0.2426, 0.5], ["Hg", "4i", 0.3072, 0, 0.9383], ["F", "4i", 0.1283, 0, 0.6791], ["F", "4i", 0.4525, 0, 0.2542], ["F", "8j", 0.1511, 0.2064, 0.1716]], "relaxed_in": "r²SCAN", "starting_structure": "a calculated one from the Alexandria database"}, "values": {"sites": {"Na1": {"Vzz_1e21_V_per_m2": -0.26, "asymmetry": 0.72, "isotope": "23Na", "quadrupole_coupling_size_MHz": 0.653, "highest_NQR_line_MHz": 0.354}, "Na2": {"Vzz_1e21_V_per_m2": -0.62, "asymmetry": 0.95, "isotope": "23Na", "quadrupole_coupling_size_MHz": 1.57, "highest_NQR_line_MHz": 0.895}, "Hg": {"Vzz_1e21_V_per_m2": 11.0, "asymmetry": 0.53, "Vzz_axis": "at 78° to its shortest bond (to F)", "isotope": "201Hg", "quadrupole_coupling_size_MHz": 103, "highest_NQR_line_MHz": 53.9}, "F1": {"Vzz_1e21_V_per_m2": 13.9, "asymmetry": 0.06}, "F2": {"Vzz_1e21_V_per_m2": 13.1, "asymmetry": 0.15}, "F3": {"Vzz_1e21_V_per_m2": 9.44, "asymmetry": 0.55}}}, "ground_state": {"method": "r²SCAN", "program": "dft", "energy_above_hull_meV_per_atom": 50, "magnetic_order": "ferromagnetic", "kind_of_order_is_decided_in_this_method": false}, "notes_on_the_results": {"notes": ["At Na1, Na2, F1, F2 and F3, a coarser mesh of k-points may change the gradient by up to a quarter, or by 0.04 × 10²¹ V/m² where it is small.", "Where the asymmetry is near 1, Vzz's sign and axis say little.", "The remaining notes are on the crystal's structure and ground state.", "The magnetic order is undecided, since the lowest states are too close to rank with confidence."]}, "run_times": {"this_property": ["r²SCAN single point with electric field gradients (13 atoms, 1,134 k-points, spin-polarised): 39 s on 16 vCPUs (Intel Xeon).", "r²SCAN single point with electric field gradients on a coarser k-mesh as a check (13 atoms, 490 k-points, spin-polarised): 14 s on 16 vCPUs (Intel Xeon).", "Together these used 14 vCPU-minutes."]}}